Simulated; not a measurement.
{"formula": "Co8O2(TeO6)(AsO4)2", "space_group": "P2_1/c", "property": "a calculation that gave no result", "of": {"calculation": "a slab", "settings": {"faces": 3, "most_electrons": 3000, "hybrid_electrons": 1650, "states": true, "thickness": 12, "hybrid": true}, "face": "(0 1 0)"}, "method": {"name": "a slab, for the crystal as relaxed in r²SCAN+U (U = 2.3 eV on Co)", "program": "dft"}, "notes": ["The remaining notes are on the crystal's structure and ground state.", "The crystal's structure is within 0.1 Å of space group Cmce.", "In our tests on oxides, the gap in r²SCAN with a U missed measured ones by 0.5 eV on average, and was about as often too wide as too narrow.", "r²SCAN+U can choose the wrong magnetic order, or give one to a crystal that really has none.", "With a U, an order of the d orbitals can distort a crystal far more than it really does."], "structure": {"cell": {"a": 12.238, "b": 8.494, "c": 6.033, "beta": 104.05}, "sites": [["Co", "4e", 0.1153, 0.1268, 0.555], ["Co", "4e", 0.1494, 0.7458, 0.3229], ["Co", "4e", 0.2721, 0.0272, 0.1353], ["Co", "4e", 0.3877, 0.7497, 0.9419], ["As", "4e", 0.3797, 0.1086, 0.6882], ["Te", "2a", 0, 0, 0], ["O", "4e", 0.0172, 0.7274, 0.5099], ["O", "4e", 0.1165, 0.0041, 0.8333], ["O", "4e", 0.1186, 0.0063, 0.2777], ["O", "4e", 0.2619, 0.7181, 0.6285], ["O", "4e", 0.2632, 0.23, 0.6297], ["O", "4e", 0.3717, 0.5054, 0.4127], ["O", "4e", 0.3729, 0.505, 0.9561], ["O", "4e", 0.4929, 0.2273, 0.7467]], "relaxed_in": "r²SCAN+U (U = 2.3 eV on Co)", "starting_structure": "a measured one from the Crystallography Open Database"}, "ground_state": {"method": "r²SCAN+U", "program": "dft", "energy_above_hull_meV_per_atom": 0, "magnetic_order": "antiferromagnetic"}, "notes_on_the_results": {"notes": ["The slab of (0 1 0) gave no values. A run needed more time or memory than it was given.", "The remaining notes are on the crystal's structure and ground state.", "The crystal's relaxation began in space group Cmce with 54 atoms in the primitive cell, and didn't keep that symmetry."]}, "run_times": {"this_calculation": ["The learned potential PET-OMat, first guess at the structure, which DFT may not use (54 atoms): 15 s on 4 vCPUs (AMD EPYC).", "The learned potential PET-OMat, screening and relaxations of candidate slabs, 5 runs: from 10 s (at most 96 atoms) to 18 min (at most 194 atoms, 11 faces) on 16 vCPUs, summing to 26 min.", "r²SCAN+U single point, 9 runs (spin-polarised): from 74 s (54 atoms, 12 k-points, cell with vacuum) to 60 min (162 atoms, 8 k-points, cell with vacuum) on 16 vCPUs (Intel Xeon), summing to 3.0 h.", "r²SCAN+U single point, 2 runs (162 atoms, 36 k-points, spin-polarised, cell with vacuum): 26 min to 2.7 h each on 32 vCPUs.", "r²SCAN+U relaxation in a fixed cell, 5 runs (spin-polarised): from 3.7 min (54 atoms, 36 k-points, 7 steps) to 31 min (108 atoms, 18 k-points, cell with vacuum, 7 steps) on 16 vCPUs, summing to 71 min.", "r²SCAN+U relaxation in a fixed cell, 2 runs (spin-polarised): 35 min (162 atoms, 18 k-points, cell with vacuum, 7 steps) and 41 min (54 atoms, 360 k-points, 10 steps) on 32 vCPUs (Intel Xeon).", "HSE06 single point with band energies (54 atoms, 12 k-points, bands at 1 k-point, spin-polarised): 3.9 min on 32 vCPUs (Intel Xeon).", "r²SCAN+U single point with band energies (54 atoms, 16 k-points, bands at 1 k-point, spin-polarised): 2.0 min on 16 vCPUs (Intel Xeon).", "HSE06 single point, with its SCF unconverged, 2 runs (108 atoms, 8 k-points, spin-polarised, cell with vacuum): 2.3 to 3.3 h each on 32 vCPUs (Intel Xeon).", "r²SCAN+U single point, out of memory (162 atoms, 45 k-points, spin-polarised, cell with vacuum): 79 s on 32 vCPUs (AMD EPYC).", "Together these used 398 vCPU-hours."]}}